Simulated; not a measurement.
{"formula": "Mg2Cd2Te3Se", "space_group": "C2", "property": "point defect", "of": {"defect": "interstitial H"}, "method": {"name": "HSE06 supercell at one k-point, with the atoms held where r²SCAN+rVV10 left them after a search in PBEsol, and corrected for its size", "program": "VASP 6.6.1, with our DFT code for the band gap and the permittivities, and pydefect 0.10.1 for the correction", "known_error": "Hydrogen's levels were 0.09 eV from measured ones on average in eight semiconductors."}, "notes": ["Charges from +1 to −1 were calculated, in a supercell of 48 atoms whose images lie 11.9 Å apart. There, at one mean-value k-point, away from Γ, VASP relaxed eleven defect structures with PBEsol, and then, with r²SCAN+rVV10, the best at each charge that the defect held. A relaxation stops, often at its first step in the second functional, once it is predicted to gain under 4 meV more in the first or 8 meV in the second, and that gain is counted. One that runs out of steps may have up to 50 meV left. The size correction (after Kumagai and Oba) uses a static permittivity of 8.5 to 8.6 by axis.", "Only its likeliest places were calculated, so a lower one may have been missed. Only the nearest neighbours are listed, so longer bonds may be left out.", "The remaining notes are on the crystal's structure and ground state.", "The gap in r²SCAN+rVV10 is typically 20 to 30% too narrow, by our tests.", "With spin–orbit coupling a gap in r²SCAN+rVV10 is usually too narrow, so it needn't be nearer the real one than the gap without."], "values": {"host_band_gap_eV": 2.32, "stable_charges": [1, -1], "transition_levels": [{"charges": "+1/-1", "above_valence_band_eV": 1.41, "below_conduction_band_eV": 0.92}]}, "structure": {"cell": {"a": 14.217, "b": 6.359, "c": 6.354, "beta": 116.51}, "sites": [["Mg", "4c", 0.1182, 0, 0.3837], ["Cd", "4c", 0.1219, 0.5252, 0.8632], ["Te", "2a", 0, 0.2572, 0], ["Te", "4c", 0.2498, 0.2652, 0.7406], ["Se", "2b", 0, 0.77, 0.5]], "relaxed_in": "r²SCAN+rVV10", "starting_structure": "a calculated one from the Open Quantum Materials Database"}, "ground_state": {"method": "r²SCAN+rVV10", "program": "our DFT code", "energy_above_hull_meV_per_atom": 42, "magnetic_order": "none"}, "notes_on_the_results": {"notes": ["VASP then ran HSE06 on four of the defect's structures and on the perfect cell, with the atoms held. Those are the states that were stable in r²SCAN or might become so, and the hybrid hasn't tested any other charge. The valence-band top is the perfect cell's highest level, moved by r²SCAN's step from its k-point to the true top, and the gap of 2.3 eV is HSE06's by our DFT code. These values leave out spin–orbit coupling, which narrows the ground state's gap by 0.20 eV.", "As the Fermi level rises through the gap, the defect's charge goes from +1 to −1. (+1/−1) lies 1.41 eV above the valence-band top and 0.92 eV below the conduction-band bottom. It takes more than one electron at once (negative U), and there the charge 0 lies 0.76 eV higher.", "Counting from the valence-band top, the study from r²SCAN+rVV10's energies, in the same gap, has (+1/−1) at 1.28 eV.", "At a charge of +1, it has 1 Se at 1.50 Å, and one Cd atom has moved 0.9 Å away from it. At a charge of −1, it has 2 Mg at 1.92 Å."]}, "run_times": {"this_property": ["Our DFT code, r²SCAN single point, 2 runs (8 atoms): 16 s (32 k-points) and 25 s (147 k-points) on 4 vCPUs (Intel Xeon).", "Our DFT code, r²SCAN single point with band energies, 2 runs (8 atoms, 32 k-points): 8 s (bands at 5 k-points) and 28 s (bands at 85 k-points) on 4 vCPUs (Intel Xeon 6975P-C).", "Our DFT code, HSE06 single point (8 atoms, 32 k-points): 58 s on 16 vCPUs (AMD EPYC).", "Our DFT code, r²SCAN single point with band energies (8 atoms, 75 k-points, bands at 4 k-points): 17 s on 4 vCPUs (AMD EPYC).", "Our DFT code, r²SCAN DFPT Γ-point phonons, permittivity and Born charges with their ground state (8 atoms, 60 k-points, 6×6×6 k-mesh for the density and further k-points of its own for the field's response): 1.8 min on 16 vCPUs (AMD EPYC).", "pydefect, finite-size charge corrections, 17 runs: 2 to 4 s each on 4 vCPUs (AMD EPYC), summing to 48 s.", "Its runs, timed or not, include those on the perfect crystal, and the semilocal search for the defect's structures."]}}